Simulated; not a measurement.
{"formula": "BaSr3Zr4O12", "space_group": "Pm", "property": "Seebeck coefficient against doping and temperature", "of": {"carriers": "holes"}, "method": {"name": "Boltzmann equation at a constant relaxation time, on r²SCAN's bands with spin–orbit coupling", "program": "The DFT code and BoltzTraP2 26.3.1", "known_error": "In our only tests with gaps over 1 eV in r²SCAN, on three oxides and TiCoSb, whose gaps reach 2.2 eV, it fell short of all 14 measured coefficients, typically by a third. Our checks add no k-points between the lines that a note describes, so a value can occasionally be off by several times what they show, above all where many bands cross near an edge, as in a supercell."}, "notes": ["Each mass is that of one parabolic band with as many holes and the same conductivity or Seebeck coefficient.", "The values without an axis are for grains of all orientations side by side. In so low a symmetry the axes are the conductivity's principal ones, which are found anew at each doping and temperature.", "While one sign of carrier conducts, the coefficient depends on how the relaxation time changes with energy, and not on its length. The second set of values has scattering in proportion to the density of states, which in doped crystals missed measurements by more, nearly always falling short, and sometimes had the wrong sign.", "Doping only moves the Fermi level in the static crystal's bands, which is crude at 10²¹ per cm³. Phonon drag and polarons are left out, and whether the crystal can be so doped or so heated isn't calculated.", "The remaining notes are on the crystal's structure and ground state.", "The gap in r²SCAN is typically 20 to 30% too narrow, by our tests."], "caution": "Some of these results are doubtful; see the notes after them.", "structure": {"cell": {"a": 5.845, "b": 8.259, "c": 5.862, "beta": 90.18}, "sites": [["Ba", "1a", 0.0002, 0, 0.0014], ["Sr", "1a", 0.4896, 0, 0.4873], ["Sr", "1b", 0.4981, 0.5, 0.5337], ["Sr", "1b", 0.9905, 0.5, 0.0411], ["Zr", "2c", 0.4952, 0.2531, 0.0117], ["Zr", "2c", 0.9963, 0.2524, 0.5154], ["O", "1a", 0.5437, 0, 0.0366], ["O", "1a", 0.9279, 0, 0.5099], ["O", "1b", 0.064, 0.5, 0.5087], ["O", "1b", 0.4231, 0.5, 0.9853], ["O", "2c", 0.2226, 0.2294, 0.2386], ["O", "2c", 0.2803, 0.2126, 0.7285], ["O", "2c", 0.7212, 0.2909, 0.2878], ["O", "2c", 0.7764, 0.2862, 0.7926]], "relaxed_in": "r²SCAN", "starting_structure": "a calculated one from the Materials Project"}, "values": {"net_doping_per_cm3": [1e+18, 1e+19, 1e+20, 1e+21], "seebeck_coefficient_microvolt_per_K": {"300 K": [770, 572, 375, 189], "600 K": [846, 647, 449, 253], "900 K": [885, 686, 488, 291]}, "seebeck_coefficient_with_scattering_by_density_of_states_microvolt_per_K": {"300 K": [700, 502, 306, 139], "600 K": [801, 603, 406, 215], "900 K": [851, 653, 455, 260]}, "seebeck_coefficient_by_axis_microvolt_per_K": {"best conducting": {"300 K": [756, 558, 361, 175], "600 K": [826, 628, 430, 233], "900 K": [868, 670, 472, 275]}, "second": {"300 K": [762, 563, 366, 180], "600 K": [839, 641, 443, 247], "900 K": [879, 681, 482, 285]}, "third": {"300 K": [833, 635, 437, 240], "600 K": [889, 691, 492, 292], "900 K": [914, 716, 517, 317]}}, "conductivity_over_relaxation_time_1e18_per_ohm_m_s": {"300 K": [0.0073, 0.073, 0.73, 7.2], "600 K": [0.0066, 0.066, 0.66, 6.4], "900 K": [0.0058, 0.058, 0.58, 5.7]}, "conductivity_over_relaxation_time_by_axis_1e18_per_ohm_m_s": {"best conducting": {"300 K": [0.01, 0.1, 0.99, 9.4], "600 K": [0.0078, 0.078, 0.78, 7.5], "900 K": [0.0064, 0.064, 0.63, 6.1]}, "second": {"300 K": [0.0086, 0.086, 0.85, 8.2], "600 K": [0.0073, 0.073, 0.72, 7.0], "900 K": [0.0062, 0.062, 0.62, 6.1]}, "third": {"300 K": [0.0033, 0.033, 0.34, 4.0], "600 K": [0.0046, 0.046, 0.47, 4.8], "900 K": [0.0049, 0.049, 0.49, 4.9]}}, "fermi_level_below_the_valence_band_top_eV": {"300 K": [-0.16, -0.1, -0.04, 0.03], "600 K": [-0.38, -0.27, -0.15, -0.02], "900 K": [-0.63, -0.45, -0.27, -0.08]}, "conductivity_mass_in_electron_masses": {"300 K": [3.9, 3.9, 3.9, 3.9], "600 K": [4.3, 4.3, 4.3, 4.4], "900 K": [4.8, 4.8, 4.9, 4.9]}, "seebeck_mass_in_electron_masses": {"300 K": [8.5, 8.5, 8.5, 8.7], "600 K": [7.7, 7.7, 7.6, 7.5], "900 K": [6.9, 6.9, 6.9, 6.8]}, "highest_power_factor_over_relaxation_time_1e10_W_per_m_K2_s": {"300 K": 26, "600 K": 41, "900 K": 48}, "doping_at_that_power_factor_per_cm3": {"300 K": 1e+21, "600 K": 1e+21, "900 K": 1e+21}, "seebeck_coefficient_at_that_power_factor_microvolt_per_K": {"300 K": 189, "600 K": 253, "900 K": 291}, "gap_of_these_bands_eV": 4.12}, "ground_state": {"method": "r²SCAN", "program": "dft", "energy_above_hull_meV_per_atom": 9, "magnetic_order": "none"}, "notes_on_the_results": {"notes": ["The bands have a gap of 4.12 eV, against a gap of 4.12 eV without spin–orbit coupling.", "Within 0.3 eV of their top, the valence bands have maxima at the zone-boundary point k = (0.5, 0, −0.5) (one valley), at the zone-boundary point k = (0.5, 0, −0.5) (one valley, 0.04 eV lower), at the zone-boundary point k = (0, 0.5, 0) (one valley, 0.07 eV lower), at Γ (one valley, 0.11 eV lower) and further off at other points. Here k is in the reciprocal axes of the conventional cell. Valleys with a barrier of under 15 meV between them count as one. Where two bands cross, the interpolation can make the crossing look like a valley.", "The sums count the calculated bands' states within 1.2 eV of the band edges, with BoltzTraP2's limit on the Fermi function's argument (fd._FD_XMAX) set to 60. For the second set, our script finds the mean squared velocity at each energy in bins of 0.005 meV, on up to eight randomly shifted k-meshes.", "BoltzTraP2 interpolated the bands from 834 k-points that symmetry leaves distinct, and misses further points near the edges by about 1 meV. The crystal's lattice planes lie up to 8.3 Å apart, so each k-point near a band edge was put on a line of 12 across the zone, at right angles to those planes. As a check, the sums were repeated with lines of half as many, and with a Fourier series that is smoother from one line to the next, each time with other random shifts. That changes the given tables of Seebeck coefficients and conductivities by 5% or less, with a coefficient's size taken as at least 86 μV/K and at most 500.", "The highest power factor is sought among the dopings of 10¹⁷ to 10²¹ per cm³ that give the coefficient the carriers' own sign, and leave the Fermi level within 0.5 eV of the gap. At 300, 600 and 900 K it is still rising at one of those limits."]}, "run_times": {"this_property": ["r²SCAN+SOC single point with band energies, 3 runs (20 atoms, 36 k-points): from 40 s (bands at 52 k-points) to 5.5 min (bands at 231 k-points) on 16 vCPUs, summing to 7.4 min.", "r²SCAN+SOC single point with band energies, 3 runs (20 atoms, 36 k-points): from 2.4 min to 5.2 min (both of those: bands at 179 k-points) on 16 vCPUs (Intel Xeon), summing to 11 min.", "BoltzTraP2, band interpolation and Boltzmann transport, 3 runs (20 atoms, 44 bands): from 57 s (834 irreducible k-points) to 78 s (535 irreducible k-points) on 4 vCPUs (AMD EPYC), summing to 3.3 min.", "BoltzTraP2, band interpolation and search for valleys (20 atoms, 44 bands, 302 irreducible k-points): 4 s on 4 vCPUs (AMD EPYC).", "Together these used 5.1 vCPU-hours."]}}